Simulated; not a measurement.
{"formula": "Cs3Cd2PaO6", "space_group": "P-3m1", "property": "Bader charges", "method": {"name": "r²SCAN, with Bader's analysis of the density", "program": "our DFT code", "known_error": "In our tests on over 100 crystals, our DFT code's and VASP's mean charges of an element differed by 0.01 e in the median, and by about 0.3 e at most, in perchlorates, where our DFT code's match a calculation with all the electrons."}, "notes": ["A Bader charge is not an oxidation state: in a salt it's usually smaller, and in an alloy it also counts how the atoms share the space.", "Our own script averages the atoms' charges, and gives any maximum of the density on a bond between two like atoms of a non-metal or metalloid to those atoms.", "The values leave out spin–orbit coupling.", "The remaining notes are on the crystal's structure and ground state.", "Few compounds of Pa have been made, so a missing competing phase is likelier than usual.", "Where empty 5f levels set the gap, that in r²SCAN can be far narrower than a hybrid functional's, and we haven't tested it against measurement."], "structure": {"cell": {"a": 6.562, "c": 7.713}, "sites": [["Cs", "1a", 0, 0, 0], ["Cs", "2d", "1/3", "2/3", 0.2672], ["Cd", "2d", "1/3", "2/3", 0.6979], ["Pa", "1b", 0, 0, 0.5], ["O", "6i", 0.1514, 0.8486, 0.6744]], "relaxed_in": "r²SCAN", "starting_structure": "a calculated one from the Alexandria database"}, "values": {"mean_charges_e": {"Cs": 0.84, "Cd": 1.09, "Pa": 2.95, "O": -1.27}, "mean_basin_volumes_Å3": {"Cs": 38.0, "Cd": 22.8, "Pa": 15.8, "O": 17.6}}, "ground_state": {"method": "r²SCAN", "program": "our DFT code", "energy_above_hull_meV_per_atom": 76, "magnetic_order": "none"}, "notes_on_the_results": {"notes": ["The basins leave out 2% of the cell, where the density is under 0.001 electrons per bohr³."]}, "run_times": {"this_property": ["Our DFT code, r²SCAN single point with Bader charges (12 atoms, 144 k-points): 31 s on 4 vCPUs (Intel Xeon)."]}}